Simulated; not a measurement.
{"formula": "(HBr)(HI)", "space_group": "Cm", "property": "spin–orbit splittings at the band edges", "method": {"name": "r²SCAN with spin–orbit coupling", "program": "dft", "known_error": "In our tests on 11 semiconductors with no atom heavier than tellurium, r²SCAN's split-off energies were typically 5% under the measured ones (in Carrier and Wei, arXiv:cond-mat/0403409), while its gaps are usually too narrow, and its spin splittings have had only one test against measurement (Sakano et al., arXiv:1205.3005)."}, "notes": ["The bands, and so the gap, were made self-consistent with spin–orbit coupling, with no atom moved.", "Coordinates of k are in the reciprocal axes of the conventional cell.", "The remaining notes are on the crystal's structure and ground state.", "In a crystal of molecules, the gap in r²SCAN+rVV10 was typically 35 to 45% narrower than by G₀W₀ in our tests.", "With spin–orbit coupling a gap in r²SCAN+rVV10 is usually too narrow, so it needn't be nearer the real one than the gap without."], "structure": {"cell": {"a": 5.562, "b": 6.446, "c": 5.575, "beta": 89.57}, "sites": [["H", "2a", 0, 0, 0], ["H", "2a", 0.1268, 0, 0.4859], ["I", "2a", 0.3371, 0, 0.6899], ["Br", "2a", 0.8079, 0, 0.1787]], "relaxed_in": "r²SCAN+rVV10", "starting_structure": "a calculated one from the Alexandria database"}, "values": {"r²SCAN_gap_without_the_coupling_eV": 3.97, "r²SCAN_gap_with_the_coupling_eV": 3.81, "valence_top_at": "Γ", "conduction_bottom_at": "near k = (0.01, 0.99, −0.01)", "valence_spin_splitting_meV": 0, "valence_spin_splitting_coefficient_α_eV_Å": 0.08, "conduction_spin_splitting_meV": 5, "conduction_spin_splitting_coefficient_α_eV_Å": 0.16}, "ground_state": {"method": "r²SCAN+rVV10", "program": "dft", "energy_above_hull_meV_per_atom": 11, "magnetic_order": "none"}, "notes_on_the_results": {"notes": ["Without the coupling, neither edge is a threefold level that lies clear of the other bands, so no split-off energy is given.", "Spins at the valence edge: the band's two branches lie within 1 meV of each other. Near Γ they part by 2αk, with a linear coefficient α of 0.08 eV Å along [0 1 0], under 0.05 along [3 0 2], and next to nothing at right angles to both. The spins keep mostly to one axis, roughly along [1 0 2]. Their component along it makes up 91% of their squared length, with each direction of k weighted by its splitting squared. But the spin–orbit field that splits the branches keeps less to one axis than the spins do, since they follow it more fully along some axes than along others. The field's share, which is the largest α² over the sum of α² along α's three principal axes, is 81%, and counts as the overall share. Rashba's pattern makes up 75% of the spins' squared length, with the same weights.", "Spins at the conduction edge: the band's two branches lie 5.3 meV apart. The edge lies 0.019 Å⁻¹ from the zone-boundary point k = (0, 1, 0), where time reversal makes them meet, and 1.2 meV lower than the band there. Near that point they part by 2αk, with a linear coefficient α of 0.16 eV Å along [3 0 −2], 0.05 along [0 1 0], and next to nothing at right angles to both. The spins mix Rashba's pattern with Dresselhaus's. Their component along any one axis makes up at most 90% of their squared length, with each direction of k weighted by its splitting squared. Rashba's pattern makes up 80% of the spins' squared length, with the same weights."]}, "run_times": {"this_property": ["r²SCAN single point, 2 runs (4 atoms): 6 s (96 k-points) and 14 s (392 k-points) on 4 vCPUs (Intel Xeon).", "r²SCAN single point with band energies, 4 runs (4 atoms, 96 k-points): from 7 s (bands at 20 k-points) to 17 s (bands at 151 k-points) on 4 vCPUs (Intel Xeon), summing to 42 s.", "r²SCAN+SOC single point with band energies (4 atoms, 96 k-points, with a search for the band edges over many further k-points): 9 s on 16 vCPUs (Intel Xeon).", "Together these used 6.5 vCPU-minutes."]}}